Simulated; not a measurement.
{"formula": "CuInTe2", "space_group": "I-42d", "property": "an insulator's quasiparticle gap, with spin–orbit coupling", "method": {"name": "G₀W₀ with spin–orbit coupling, starting from the crystal as relaxed in r²SCAN+rVV10", "program": "dft", "run_in": "G₀W₀ with spin–orbit coupling", "as_run": ["G₀W₀ from r²SCAN, by the DFT code, on the structure that r²SCAN+rVV10 relaxed in the DFT code, with the screening's full dependence on frequency and without phonons. Each band edge is then moved as spin–orbit coupling moves it in r²SCAN."], "by_quantity": ["band gap, least direct gap: G₀W₀ from r²SCAN, plus r²SCAN's shift by spin–orbit coupling"], "in_general": "One step of many-body perturbation theory corrects the band edges, usually r²SCAN's. With elements beyond Ni, each then moves as spin–orbit coupling moves it in r²SCAN. Excitons and phonons are left out. On 23 heavy-atom crystals it missed measured gaps by 0.2 eV on average and 0.9 at worst, mostly too wide. Beyond those, CsF's was 0.8 too narrow. Those tests extrapolated the basis, where this calculation takes the DFT code's correction for it, and their errors needn't hold where compact d or f levels form a band edge. The DFT code calculates the quasiparticle levels, and r²SCAN's with and without the coupling. Our own scripts extrapolate the first in k-points, apply the DFT code's correction for the incomplete basis, interpolate them onto the crystal's denser bands, and add the coupling's effect.", "caveats": ["No parameter was fitted to measurement, but r²SCAN is G₀W₀'s usual start here because it came nearest to measured gaps in tests, which may have included this crystal."]}, "notes": ["G₀W₀ from r²SCAN, by the DFT code, on the structure that r²SCAN+rVV10 relaxed in the DFT code, with the screening's full dependence on frequency and without phonons. Each band edge is then moved as spin–orbit coupling moves it in r²SCAN."], "caution": "Some of these results are doubtful; see the notes after them.", "structure": {"cell": {"a": 6.199, "c": 12.415}, "sites": [["Cu", "4a", 0, 0, 0], ["In", "4b", 0, 0, 0.5], ["Te", "8d", 0.2156, 0.25, 0.125]], "relaxed_in": "r²SCAN+rVV10", "starting_structure": "a measured one from the Crystallography Open Database"}, "values": {"band_gap_by_G₀W₀_plus_r²SCAN's_shift_by_spin–orbit_coupling_in_eV": 0.78, "least_direct_gap_by_G₀W₀_plus_r²SCAN's_shift_by_spin–orbit_coupling_in_eV": 0.78, "excess_of_the_least_direct_gap_over_the_band_gap_by_G₀W₀_plus_r²SCAN's_shift_by_spin–orbit_coupling_in_eV": 0}, "notes_on_the_results": {"notes": ["Band gap in G₀W₀, with spin–orbit coupling: 0.78 eV, direct, at Γ. Without the coupling the band gap is 0.97 eV. The steps and the error that follow are of that gap.", "In r²SCAN without rVV10, G₀W₀'s two edge states lie 0.48 eV apart. With bare exact exchange in place of r²SCAN's exchange and correlation they would lie 7.2 eV apart, so screening takes back 6.2 eV. The quasiparticles' weights Z are 0.71 at the top and 0.75 at the bottom.", "Convergence: 75 k-points, with the screening and the empty bands cut off at 100 eV, give an unconverged 0.67 eV between the final edge states. Extrapolating the mesh, from 32 and 75 points, changes that by +0.05 eV. The DFT code's own correction for the incomplete basis, taken from two further runs on that finer mesh, one without it and one with it and with the program's own choice of bands and screening cutoff, changes those states' separation by +0.25 eV. The numerical error is about ±0.25 eV, mostly from the basis. That error's share from the basis isn't measured for this crystal, but is taken as 40% of the correction, and at least 0.25 eV.", "The compact d levels of Cu converge very slowly with the basis in GW, so where they form a band edge, the gap rests on the DFT code's correction for that basis, and may be off by a few tenths of an eV. With the coupling, r²SCAN's least direct gap is 0.30 eV. Its bands are taken not to be inverted, since the states on the gap's two sides don't exchange their weights on the elements."], "on_the_method": {"caveats": ["The compact d levels of Cu converge very slowly with the basis in GW, so where they form a band edge, the gap rests on the DFT code's correction for that basis, and may be off by a few tenths of an eV.", "The numerical error is about ±0.25 eV, mostly from the basis. That error's share from the basis isn't measured for this crystal, but is taken as 40% of the correction, and at least 0.25 eV."], "uncertainty_of_the_calculation": {"band gap": "0.25 eV"}}}, "run_times": {"this_calculation": ["G₀W₀@r²SCAN quasiparticle energies with their ground state (8 atoms, 32 k-points, 606 bands, 100 eV screening cutoff): 7.8 min on 4 vCPUs (Intel Xeon).", "G₀W₀@r²SCAN quasiparticle energies with their ground state (8 atoms, 75 k-points, 606 bands, 100 eV screening cutoff): 9.3 min on 16 vCPUs (AMD EPYC).", "G₀W₀@r²SCAN quasiparticle energies without the basis correction, with their ground state (8 atoms, 75 k-points, 606 bands, 100 eV screening cutoff): 2.0 min on 16 vCPUs (Intel Xeon).", "G₀W₀@r²SCAN quasiparticle energies with the basis correction, with their ground state (8 atoms, 75 k-points, 374 bands, 100 eV screening cutoff): 1.8 min on 16 vCPUs (Intel Xeon).", "r²SCAN+rVV10 single point with band energies (8 atoms, 5×5×5 k-mesh, bands at 15 k-points): 24 s on 4 vCPUs (Intel Xeon).", "r²SCAN single point, 2 runs (8 atoms): 7 s (36 k-points) and 16 s (144 k-points) on 4 vCPUs (Intel Xeon).", "r²SCAN single point with band energies, 3 runs (8 atoms): from 11 s (75 k-points, bands at 7 k-points) to 38 s (5×5×5 k-mesh, bands at 61 k-points) on 4 vCPUs (Intel Xeon), summing to 63 s.", "r²SCAN+SOC single point with band energies (8 atoms, 75 k-points, with a search for the band edges over many further k-points): 2.5 min on 16 vCPUs (Intel Xeon).", "r²SCAN+SOC single point with band energies (8 atoms, 75 k-points, bands at 7 k-points): 65 s on 4 vCPUs (Intel Xeon).", "Together these used 4.9 vCPU-hours."]}}